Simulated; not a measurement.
{"material": "amorphous SiO₂/largely crystalline HfO₂ with an oxide layer of 75% Ra and 25% Dy", "family": "dipole layers between amorphous silica and largely crystalline hafnia", "design": {"dopant": "Ra", "codopant": "Dy", "share": 25}, "added_cations_1e14_per_cm2": {"Dy": 1.81, "Ra": 5.44}, "method": "Learned potentials made this structure. NEP89 quenched the two films, and PET-MAD relaxed them, and then, with every mass set to 25 u, melted the middle of the stack at 5000 K, held it at 3200 K for 4.5 ps, cooled it to 1400 K in 9 ps and then to 100 K, and relaxed it. r²SCAN in our DFT code at 500 eV (PAW, Γ point, dipole correction) then relaxed it for up to 12 steps, towards 0.12 eV/Å. Atoms tagged 0 stayed where the potentials put them, and those tagged 2 moved as one body. The undoped stacks' and crystalline oxides' values were calculated beforehand in our DFT code, with the same PAW files. A threshold shift is the vacuum step of a blank, which is the same stack with a layer of HfO₂, less this stack's. The learned potential is poor for open 4f shells, so it melted Y in place of Dy, and only the DFT relaxation tells the two apart. There Dy is trivalent, with its 4f electrons held in the core, so their levels are left out of the gap.", "check_against_measurements": "This method missed its check: for six elements, differences between mean shifts were 0.32 V off, where 0.25 was allowed and predicting no change gives 0.44. That supports a large change's direction, and not its size. The other quantities are unchecked. Measured with Dy alone, in other stacks: about −0.25 V from a 1 nm cap, of which an unknown share reached the interface (Van Elshocht et al., Journal of Vacuum Science and Technology B 27, 209, 2009). No measured shift was compared for Ra.", "limits": "There is no silicon channel, gate metal or fixed charge, and the layer was put at the interface by hand. The potentials have no explicit long-range electrostatics. PET-MAD's energies favour large dipoles more than r²SCAN's do, so it probably exaggerates differences between layers. The slab's free faces can set its gap. The melt's height is fixed by an assumed volume for each oxide, which the added thickness mostly repeats.", "note": "This is one small glass. Its step scatters from glass to glass by 0.6 to 1.2 V, depending on the layer, so only the mean of many is a prediction. A state's shares are as our DFT code divides it among the atoms, and another division would give other shares.", "caution": "Some of these results are doubtful; see the notes after them.", "zero_of_the_shifts": "The blank only adds HfO₂ to HfO₂, which should shift nothing, yet its vacuum step lies 0.26 ± 0.05 V from that of the stack with no layer, for an unknown cause. So the zero of these shifts is unsure by about that much, and those from the blank were mostly more negative than the measured ones.", "threshold_shift_of_all_cells_V": {"mean": -1.025, "standard_error": 0.08, "cells": 124, "mean_from_the_stack_with_no_layer": -0.768}, "r2SCAN": {"vacuum_step_hafnia_less_silica_eV": -0.563, "slab_gap_eV": 3.728, "highest_filled_state_shares": {"O": 0.94, "Si": 0.0, "Hf": 0.02, "Ra": 0.04, "Dy": 0.01}, "lowest_empty_state_shares": {"O": 0.63, "Si": 0.1, "Hf": 0.07, "Ra": 0.18, "Dy": 0.02}, "threshold_shift_V": -1.823, "largest_force_left_eV_per_angstrom": 0.041, "dopants": {"Dy": {"effective_coordination_number": 5.86, "oxygen_bond_angstrom": 2.284, "share_of_its_oxygens_on_Si": 0.27, "share_of_its_oxygens_on_Hf": 0.82}, "Ra": {"effective_coordination_number": 4.98, "oxygen_bond_angstrom": 2.738, "share_of_its_oxygens_on_Si": 0.46, "share_of_its_oxygens_on_Hf": 0.54}}, "Si_O_Si_bridges": 44, "oxygens_on_one_Si": 8, "O_O_bonds": 0}, "structure_from_the_learned_potentials": {"cell_angstrom": [10.5, 10.5, 30.0], "elements": "O Si Si Si O O O Si O O O Si Si O Si O Si Si Si O Si O O Si O O O Si Si O O O O O Si O O Si O O Si O O O O Si O O Si O O O O Si O Si O O O Si Si O O Si O O O O O O O O Hf O O Hf O O O O Hf O O Hf Hf O Hf O O O Hf O Hf O O O O O Hf O Hf O O O Hf O O Hf O O Hf Hf O O Hf O O O O Hf Hf O O O O Hf O Hf O O Hf O O O Hf O O O Hf O Hf O O Hf Ra Dy Ra O Ra Ra O Dy O Ra O Ra O O O O O", "tags": "11100011111001000110111001011001110001011000001100101011000001110010000121212211121221122211111221212111221211112122221122111122221211222222112111111111111111111", "positions_angstrom": [[3.318, 2.273, 14.705], [3.78, 2.246, 13.18], [6.595, 7.121, 9.244], [1.159, 3.825, 6.08], [6.919, 7.622, 6.096], [6.469, 1.469, 6.317], [9.917, 4.515, 10.101], [8.335, 4.602, 10.647], [4.358, 8.239, 14.539], [7.098, 0.871, 11.077], [3.094, 8.128, 10.564], [8.874, 3.632, 6.405], [10.361, 4.846, 8.581], [2.375, 7.292, 13.015], [3.841, 4.795, 5.884], [1.033, 4.197, 7.667], [7.846, 0.888, 6.994], [8.098, 1.48, 9.951], [4.302, 9.119, 10.042], [4.77, 3.497, 5.485], [1.113, 7.21, 16.348], [9.666, 1.008, 10.119], [0.403, 1.017, 13.258], [8.081, 8.376, 6.979], [1.217, 0.791, 8.317], [3.921, 3.826, 12.698], [1.856, 8.238, 7.497], [5.864, 0.312, 12.0], [0.388, 0.047, 9.533], [8.982, 2.022, 6.699], [10.392, 9.069, 8.949], [8.392, 4.838, 12.216], [5.627, 8.134, 10.121], [1.285, 7.767, 17.892], [2.26, 1.358, 7.214], [3.602, 4.779, 7.483], [3.718, 9.927, 8.707], [2.86, 8.467, 14.081], [2.317, 4.683, 5.291], [7.847, 3.088, 10.133], [3.771, 4.678, 11.35], [7.567, 8.204, 8.539], [1.594, 2.268, 6.065], [10.159, 4.002, 5.454], [4.715, 6.122, 5.562], [6.066, 3.047, 6.368], [2.312, 5.466, 11.166], [4.634, 10.28, 11.095], [0.318, 7.854, 7.973], [0.245, 6.421, 8.747], [5.248, 1.572, 12.863], [8.157, 9.908, 6.438], [2.431, 9.862, 13.348], [4.162, 3.597, 8.425], [1.276, 10.338, 10.896], [3.022, 6.901, 11.588], [7.372, 3.883, 5.844], [3.384, 2.216, 8.026], [7.768, 0.681, 8.58], [3.17, 9.232, 7.331], [5.41, 7.195, 6.572], [4.171, 3.915, 10.009], [7.378, 5.885, 10.007], [1.603, 0.459, 12.381], [5.585, 6.609, 8.087], [2.811, 0.039, 6.438], [2.695, 1.65, 12.138], [9.612, 7.793, 6.852], [8.996, 4.578, 7.728], [4.389, 8.449, 6.64], [5.712, 3.369, 7.94], [6.558, 9.781, 12.984], [4.227, 10.479, 24.28], [7.004, 6.956, 19.049], [5.7, 10.48, 22.895], [3.13, 0.003, 20.437], [2.935, 8.736, 24.652], [8.22, 6.978, 22.701], [1.814, 5.74, 16.394], [4.691, 3.486, 18.905], [0.516, 1.98, 19.372], [8.223, 3.479, 22.702], [6.905, 0.103, 18.928], [4.228, 3.479, 24.283], [6.812, 5.232, 23.186], [4.15, 0.522, 18.682], [8.424, 3.266, 20.673], [5.695, 6.98, 22.893], [0.128, 1.729, 24.703], [0.128, 8.73, 24.705], [5.685, 1.691, 19.353], [9.503, 1.463, 20.614], [8.32, 3.338, 16.994], [4.35, 1.743, 20.865], [1.773, 8.639, 20.961], [2.974, 10.48, 22.694], [5.375, 8.728, 24.708], [4.273, 6.313, 18.746], [9.479, 3.479, 24.283], [7.169, 1.623, 16.62], [1.561, 5.234, 23.181], [4.176, 8.749, 20.281], [9.411, 0.01, 15.617], [2.034, 5.398, 20.724], [1.565, 1.731, 23.18], [0.444, 6.982, 22.89], [7.001, 8.734, 21.087], [6.815, 1.729, 23.188], [1.836, 1.866, 21.025], [8.865, 3.528, 15.12], [8.159, 10.404, 17.089], [8.235, 7.188, 20.645], [5.699, 3.48, 22.896], [7.419, 5.192, 20.923], [1.564, 8.732, 23.178], [0.448, 10.481, 22.889], [0.126, 5.231, 24.705], [5.373, 5.231, 24.709], [10.155, 3.848, 19.986], [3.254, 3.506, 20.526], [9.477, 6.98, 24.282], [8.226, 10.473, 22.702], [6.731, 5.057, 17.145], [9.525, 8.811, 20.981], [4.669, 5.149, 20.947], [8.196, 10.357, 20.526], [2.972, 3.482, 22.699], [9.482, 10.477, 24.282], [8.186, 5.232, 24.656], [8.188, 1.732, 24.657], [0.388, 8.771, 19.489], [2.932, 5.236, 24.652], [4.509, 6.133, 11.711], [7.005, 1.66, 21.048], [6.813, 8.73, 23.186], [2.968, 6.989, 22.696], [0.447, 3.482, 22.89], [2.936, 1.732, 24.651], [4.224, 6.982, 24.281], [5.376, 1.729, 24.708], [3.558, 6.848, 20.64], [9.333, 9.837, 18.674], [8.186, 8.729, 24.659], [5.998, 5.156, 19.237], [8.356, 1.401, 13.751], [0.768, 5.261, 18.713], [0.046, 4.924, 13.828], [9.746, 6.928, 19.273], [4.875, 8.68, 17.626], [1.286, 0.687, 15.976], [9.532, 4.884, 17.48], [8.38, 6.723, 17.301], [9.822, 2.05, 17.706], [6.632, 7.434, 13.672], [7.245, 3.297, 19.032], [4.036, 4.228, 16.39], [7.344, 8.644, 16.528], [2.009, 3.335, 18.803], [1.904, 8.337, 15.411], [1.454, 0.077, 19.118], [10.097, 7.1, 15.802]]}, "structure_after_r2SCAN": {"cell_angstrom": [10.5, 10.5, 30.0], "elements": "O Si Si Si O O O Si O O O Si Si O Si O Si Si Si O Si O O Si O O O Si Si O O O O O Si O O Si O O Si O O O O Si O O Si O O O O Si O Si O O O Si Si O O Si O O O O O O O O Hf O O Hf O O O O Hf O O Hf Hf O Hf O O O Hf O Hf O O O O O Hf O Hf O O O Hf O O Hf O O Hf Hf O O Hf O O O O Hf Hf O O O O Hf O Hf O O Hf O O O Hf O O O Hf O Hf O O Hf Ra Dy Ra O Ra Ra O Dy O Ra O Ra O O O O O", "tags": "11100011111001000110111001011001110001011000001100101011000001110010000121212211121221122211111221212111221211112122221122111122221211222222112111111111111111111", "positions_angstrom": [[3.354, 2.094, 14.597], [3.856, 2.142, 13.098], [6.598, 7.113, 9.237], [1.159, 3.825, 6.08], [6.919, 7.622, 6.096], [6.469, 1.469, 6.317], [9.913, 4.501, 10.091], [8.314, 4.597, 10.604], [4.306, 8.062, 14.344], [7.106, 0.835, 11.028], [3.084, 8.05, 10.476], [8.874, 3.632, 6.405], [10.361, 4.846, 8.581], [2.236, 7.224, 12.876], [3.841, 4.795, 5.884], [1.033, 4.197, 7.667], [7.846, 0.888, 6.994], [8.103, 1.476, 9.943], [4.293, 9.076, 10.029], [4.77, 3.497, 5.485], [1.07, 7.007, 16.129], [9.676, 1.018, 10.101], [0.543, 1.12, 13.179], [8.081, 8.376, 6.979], [1.217, 0.791, 8.317], [3.977, 3.75, 12.671], [1.856, 8.238, 7.497], [5.898, 0.227, 11.962], [0.388, 0.047, 9.533], [8.982, 2.022, 6.699], [10.392, 9.069, 8.949], [8.309, 4.879, 12.155], [5.625, 8.104, 10.109], [1.258, 7.418, 17.716], [2.26, 1.358, 7.214], [3.602, 4.779, 7.483], [3.718, 9.927, 8.707], [2.803, 8.347, 13.959], [2.317, 4.683, 5.291], [7.85, 3.081, 10.083], [3.788, 4.622, 11.348], [7.567, 8.204, 8.539], [1.594, 2.268, 6.065], [10.159, 4.002, 5.454], [4.715, 6.122, 5.562], [6.066, 3.047, 6.368], [2.315, 5.362, 11.087], [4.64, 10.22, 11.079], [0.318, 7.854, 7.973], [0.245, 6.421, 8.747], [5.331, 1.5, 12.825], [8.157, 9.908, 6.438], [2.424, 9.783, 13.273], [4.162, 3.597, 8.425], [1.28, 10.296, 10.865], [2.976, 6.824, 11.508], [7.372, 3.883, 5.844], [3.384, 2.216, 8.026], [7.768, 0.681, 8.58], [3.17, 9.232, 7.331], [5.41, 7.195, 6.572], [4.212, 3.877, 10.001], [7.392, 5.862, 9.916], [1.685, 0.442, 12.322], [5.585, 6.609, 8.087], [2.811, 0.039, 6.438], [2.829, 1.555, 11.99], [9.612, 7.793, 6.852], [8.996, 4.578, 7.728], [4.389, 8.449, 6.64], [5.712, 3.369, 7.94], [6.611, 9.664, 12.877], [4.166, 10.203, 23.977], [6.909, 6.692, 18.764], [5.638, 10.204, 22.592], [3.053, -0.278, 20.13], [2.873, 8.46, 24.349], [8.158, 6.702, 22.398], [1.734, 5.528, 16.046], [4.618, 3.206, 18.638], [0.429, 1.736, 19.094], [8.161, 3.203, 22.399], [6.841, -0.139, 18.608], [4.166, 3.203, 23.98], [6.75, 4.956, 22.884], [4.067, 0.234, 18.406], [8.341, 2.996, 20.373], [5.633, 6.704, 22.59], [0.067, 1.453, 24.4], [0.066, 8.454, 24.402], [5.594, 1.411, 19.068], [9.412, 1.198, 20.312], [8.239, 3.102, 16.715], [4.273, 1.457, 20.587], [1.691, 8.374, 20.681], [2.912, 10.204, 22.391], [5.314, 8.452, 24.405], [4.178, 6.016, 18.445], [9.418, 3.203, 23.98], [7.217, 1.343, 16.267], [1.499, 4.958, 22.878], [4.089, 8.471, 20.01], [9.483, -0.325, 15.396], [1.95, 5.107, 20.456], [1.503, 1.455, 22.877], [0.382, 6.706, 22.587], [6.928, 8.472, 20.789], [6.753, 1.453, 22.885], [1.765, 1.604, 20.732], [8.722, 3.411, 14.874], [8.157, 10.12, 16.769], [8.148, 6.92, 20.347], [5.638, 3.204, 22.593], [7.332, 4.919, 20.636], [1.502, 8.456, 22.876], [0.387, 10.205, 22.586], [0.064, 4.955, 24.403], [5.311, 4.955, 24.406], [10.074, 3.594, 19.715], [3.178, 3.234, 20.22], [9.416, 6.704, 23.98], [8.164, 10.197, 22.399], [6.692, 4.787, 16.886], [9.447, 8.534, 20.706], [4.598, 4.897, 20.662], [8.117, 10.086, 20.21], [2.91, 3.206, 22.396], [9.42, 10.201, 23.979], [8.124, 4.956, 24.353], [8.127, 1.456, 24.354], [0.309, 8.504, 19.215], [2.87, 4.96, 24.349], [4.478, 6.096, 11.697], [6.923, 1.382, 20.756], [6.751, 8.454, 22.883], [2.906, 6.713, 22.394], [0.385, 3.206, 22.587], [2.874, 1.456, 24.348], [4.163, 6.705, 23.978], [5.314, 1.453, 24.406], [3.466, 6.571, 20.32], [9.249, 9.552, 18.412], [8.124, 8.453, 24.356], [5.92, 4.89, 18.946], [8.462, 1.206, 13.581], [0.7, 5.011, 18.418], [0.013, 4.753, 13.722], [9.646, 6.66, 18.987], [4.884, 8.423, 17.373], [1.33, 0.532, 15.812], [9.486, 4.627, 17.215], [8.319, 6.464, 17.034], [9.787, 1.81, 17.426], [6.682, 7.291, 13.542], [7.164, 3.017, 18.745], [3.973, 4.126, 16.158], [7.32, 8.361, 16.22], [1.93, 3.087, 18.516], [1.873, 8.209, 15.304], [1.35, -0.188, 18.842], [10.049, 6.926, 15.603]]}, "notes_on_the_results": {"known_limit": "Where our DFT code holds a lanthanide's 4f shell in the core, it uses pslibrary's PAW files with an added f projector. That projector was set by agreement with VASP, so a repeat in VASP isn't wholly independent. "}, "run_times": ["melt and quench of 2 cells with the learned potential PET-MAD, 64 runs (161 atoms): 2,037 to 5,938 s each on 4 vCPUs (AMD EPYC, Intel Xeon).", "r²SCAN relaxation in our DFT code, 127 runs (161 atoms): 320 to 2,757 s each on 16 vCPUs (AMD EPYC, Intel Xeon).", "HSE06 single point in our DFT code, 4 runs (161 atoms): 553 to 1,303 s each on 16 vCPUs (AMD EPYC, Intel Xeon)."]}